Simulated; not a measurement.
{"formula": "CaMg(CO3)2", "space_group": "R-3", "property": "relaxed structure and ground state", "method": {"name": "vdW-DF-cx", "program": "VASP 6.6.1", "in_general": "The crystal is relaxed with density functional theory in VASP, a plane-wave PAW code, using vdW-DF-cx, a nonlocal van der Waals functional, with spin. DFT starts from a learned potential's guess (PET-MAD or PET-OMat) where that lies near the starting structure, and from the starting structure too where the guess goes far. A few collinear magnetic orders are tried wherever a moment survives, and the relaxation keeps the starting symmetry unless such an order lowers it. All this is at 0 K, for perfectly ordered crystals, without zero-point energy, spin–orbit coupling or a Hubbard U. VASP gives the energies, forces and stresses, and our own optimiser moves the atoms and the cell, with the stress corrected for the finite cutoff."}, "structure": {"cell": {"a": 4.827, "c": 15.905}, "sites": [["Ca", "3a", 0, 0, 0], ["Mg", "3b", 0, 0, 0.5], ["C", "6c", 0, 0, 0.243], ["O", "18f", 0.0315, 0.2824, 0.2441]], "relaxed_in": "vdW-DF-cx", "starting_structure": "a measured one from the Crystallography Open Database", "before_relaxation": {"space_group": "R-3", "cell": {"a": 4.807, "c": 16.002}, "sites": [["Ca", "3a", 0, 0, 0], ["Mg", "3b", 0, 0, 0.5], ["C", "6c", 0, 0, 0.2429], ["O", "18f", 0.0354, 0.2834, 0.2439]]}}, "values": {"volume_Å3_per_atom": 10.7, "density_g_per_cm3": 2.86, "formation_energy_eV_per_atom": -2.262, "band_gap_eV": 5.13, "least_direct_gap_eV": 5.5, "magnetic_order": "none"}, "measured": ["Measured at 297 K: a = 4.807 Å and c = 16.002 Å (Reeder and Markgraf, American Mineralogist 71, 795, 1986; COD 9001004). The relaxed volume is 0.2% larger. In the measured cell, the relaxed fractional coordinates put every atom within 0.02 Å of its measured place."], "notes_on_the_results": {"notes": ["Relaxed CaMg(CO₃)₂: space group R-3, 10 atoms in the primitive cell, 10.70 Å³ per atom, 2.86 g/cm³", "Neighbours: Ca has 6 O at 2.37 Å [CaO₆ octahedron]. Mg has 6 O at 2.09 Å [MgO₆ octahedron]. C has 3 O at 1.29 Å. O has 1 C at 1.29 Å, 1 Mg at 2.09 Å and 1 Ca at 2.37 Å. The shortest Ca–Mg distance is 3.85 Å.", "Formation energy: −2.262 eV per atom, from fcc Ca (space group Fm-3m), hcp Mg (space group P6_3/mmc), graphite (space group P6_3/mmc) and O₂ molecules.", "Magnetism: no moments survive from a start with parallel spins.", "Band gap (vdW-DF-cx): 5.13 eV, indirect, from a point near k = (0.56, −0.13, 0.56) to the zone-boundary point k = (0, 0, 1.5). The least direct gap is 5.50 eV, at the zone-boundary point k = (0, 0.5, 1). Here k is in the reciprocal axes of the conventional cell."]}, "run_times": {"this_calculation": ["VASP, vdW-DF-cx single point, 2 runs (10 atoms): 32 s (4×4×4 k-mesh, spin-polarised, light settings) and 47 s (196 k-points) on 16 vCPUs (AMD EPYC).", "The learned potential PET-OMat, finite-difference Hessian to precondition DFT's relaxation (10 atoms): 9 s on 4 vCPUs (Intel Xeon).", "VASP, vdW-DF-cx relaxation (10 atoms, 4×4×4 k-mesh, 3 steps): 54 s on 16 vCPUs (Intel Xeon).", "VASP, vdW-DF-cx single point with band energies (10 atoms, 98 k-points, bands at 247 k-points): 75 s on 16 vCPUs (AMD EPYC).", "Together these used 56 vCPU-minutes."]}}